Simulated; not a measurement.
{"formula": "AgAu4", "space_group": "Immm", "property": "Bader charges", "method": {"name": "r²SCAN, with Bader's analysis of the density", "program": "our DFT code", "known_error": "In our tests on over 100 crystals, our DFT code's and VASP's mean charges of an element differed by 0.01 e in the median, and by about 0.3 e at most, in perchlorates, where our DFT code's match a calculation with all the electrons."}, "notes": ["Sites are numbered by element in the order of the structure's list, and are given only where an element's atoms differ by 0.05 e or more.", "A Bader charge is not an oxidation state: in a salt it's usually smaller, and in an alloy it also counts how the atoms share the space.", "Our own script averages the atoms' charges, and gives any maximum of the density on a bond between two like atoms of a non-metal or metalloid to those atoms.", "Electrons between the atoms, as in an electride, count as an atom's unless the density has a maximum there.", "The values leave out spin–orbit coupling."], "values": {"mean_charges_e": {"Ag": 0.27, "Au": -0.07}, "charges_of_unlike_sites_e": {"Au1": -0.03, "Au2": -0.1}, "mean_basin_volumes_Å3": {"Ag": 15.4, "Au": 18.0}}, "structure": {"cell": {"a": 2.9, "b": 4.139, "c": 14.536}, "sites": [["Ag", "2a", 0, 0, 0], ["Au", "4i", 0, 0, 0.1997], ["Au", "4i", 0, 0, 0.401]], "relaxed_in": "r²SCAN", "starting_structure": "a calculated one from the Alexandria database"}, "ground_state": {"method": "r²SCAN", "program": "our DFT code", "energy_above_hull_meV_per_atom": 8, "magnetic_order": "none"}, "run_times": {"this_property": ["Our DFT code, r²SCAN single point with Bader charges (5 atoms, 1,200 k-points): 38 s on 4 vCPUs (Intel Xeon)."]}}